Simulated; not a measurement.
{"formula": "Rb3Pm3PaS8", "space_group": "R-3m", "property": "band gap", "method": {"name": "HSE06, without phonons or spin–orbit coupling", "program": "our DFT code", "known_error": "We have no test on such magnets, and in our tests on four magnetic dioxides of actinides HSE06 missed the measured gap by 0.3 eV on average."}, "notes": ["Real 4f levels can lie within the gap, and absorb light below it.", "Spin–orbit coupling, which is left out, splits a partly filled f shell, and may change this gap markedly.", "The remaining notes are on the crystal's structure and ground state.", "Few compounds of Pa have been made, so a missing competing phase is likelier than usual.", "Pm is calculated as trivalent, with its 4f electrons held in the core, so their moment and levels are left out. Its PAW file is pslibrary's, regenerated with an added f projector that was set by agreement with VASP.", "A partly filled 5f shell has several states in r²SCAN, and a calculation can end in one that is up to 0.1 eV per atom above the lowest, with another gap and another ranking of the magnetic orders.", "r²SCAN puts the filled 5f levels of protactinium too high and the empty ones too low, so the real gap may be much wider than r²SCAN's.", "The ground state's values with spin–orbit coupling are our DFT code's without it, plus the changes that VASP finds in r²SCAN, since our DFT code can't add it with our PAW files that hold 4f electrons in the core.", "r²SCAN+rVV10 can choose the wrong magnetic order, or give one to a crystal that really has none."], "caution": "The crystal's structure or ground state is in some doubt; see the notes after the results.", "structure": {"cell": {"a": 8.255, "c": 23.136}, "sites": [["Rb", "9d", 0.5, 0, 0.5], ["Pm", "9e", 0.5, 0, 0], ["Pa", "3a", 0, 0, 0], ["S", "6c", 0, 0, 0.2677], ["S", "18h", 0.162, 0.838, 0.064]], "relaxed_in": "r²SCAN+rVV10", "starting_structure": "a calculated one from the Alexandria database"}, "values": {"band_gap_eV": 1.71, "gap_type": "direct", "valence_top_at": "Γ", "conduction_bottom_at": "Γ", "least_direct_gap_eV": 1.71, "band_gap_with_spin_orbit_eV": null}, "ground_state": {"method": "r²SCAN+rVV10", "program": "our DFT code", "energy_above_hull_meV_per_atom": 13, "band_gap_eV": 0.41, "band_gap_with_spin_orbit_eV": 0.34, "magnetic_order_without_4f_moments": "ferromagnetic", "kind_of_order_is_decided_in_this_method": false}, "notes_on_the_results": {"notes": ["Both edges belong to the majority spin.", "HSE06 with spin–orbit coupling isn't set up here for magnets. The change that the coupling makes in VASP's r²SCAN would leave a gap of 1.63 eV, but what it does to this partly filled shell there needn't hold in HSE06.", "The remaining notes are on the crystal's structure and ground state.", "The ground state's moments on protactinium are the spins alone, without the orbital moments that spin–orbit coupling brings. The real moments on protactinium, and their order, may be quite different, or they may vanish.", "The magnetic order is undecided, since the lowest states are too close to rank with confidence. The spins lie 8.3 Å or more apart and hardly couple, so they would be paramagnetic at all but the lowest temperatures.", "The gap depends on the order: in r²SCAN+rVV10 and on the same k-points, another state, with opposed spins and no net moment, has a gap that is 0.06 eV wider.", "The ground state's band edges weren't searched for again with spin–orbit coupling, so its gap with that may be too wide."]}, "run_times": {"this_property": ["Our DFT code, HSE06 single point with band energies, 2 runs (15 atoms, 16 k-points, bands at 3 k-points, spin-polarised): 2.2 to 4.8 min each on 16 vCPUs (Intel Xeon).", "Our DFT code, PBEsol+U single point, 6 runs (15 atoms, 9 k-points, spin-polarised): 14 s to 2.8 min each on 4 vCPUs (Intel Xeon), summing to 10 min.", "Our DFT code, PBEsol+U search for the lowest filling of the orbitals (15 atoms, 9 k-points, spin-polarised, light settings): 15 s on 4 vCPUs (Intel Xeon).", "Together these used 2.5 vCPU-hours."]}}